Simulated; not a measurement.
{"material": "amorphous Mg₀.₉Hf₀.₁O₁.₁ on Ge", "family": "amorphous insulators on silicon, germanium and other cubic channels", "design": {"channel": "Ge", "host": "Mg", "guest": "Hf", "share": 0.1, "nitrogen": 0}, "what": "one cell of amorphous Mg₀.₉Hf₀.₁O₁.₁", "formula": "Hf6Mg54O66", "method": "Quenched from the melt with the learned potential PET-MAD, which also gave the vibrations, and relaxed with its cell in r²SCAN (our DFT code). The gap with vibrations is from one snapshot, so its difference from the gap at rest is noisy. A gap is at Γ. It passes over one filled level for every 20 anions, and up to as many empty ones that are spread over fewer than ten atoms. The optical permittivity is from r²SCAN in VASP.", "check_against_measurements": {"summary": "This method failed its check, against internal photoemission from one group on 12 channels and photoemission from seven groups on silicon. Between channels, a change in the insulator's conduction edge over the channel's valence edge was 0.68 eV off (root mean square), where 0.5 was allowed and predicting no change gives 0.70. A change of insulator was 0.69 eV off for electrons, against 0.64, and 0.87 for holes, against 0.92. Without silica, both were about twice as far off as predicting no change. Against internal photoemission, the conduction edges of insulators other than silica lay 0.5 eV too low on silicon, on average, and 0.5 eV too high on germanium. Barriers for holes were 0.7 eV too high on average, and Al₂O₃'s and HfO₂'s on silicon 0.9 to 2.3 eV too high. Nine of the alloy channels weren't compared, SiGe among them. The channel's gap, which the barrier for electrons subtracts, is unchecked, as are the density, the permittivity and the bonds.", "properties": {}}, "caveats": ["By our own rule, a cell is partly crystallised if its cations' strongest Bragg peak is over half a perfect crystal's. Glassy ones have 0.15 to 0.4 of it, and some lie between.", "The hybrid's gaps of these glasses can miss those of real films by about 2 eV either way. Silica's is 9.9 eV against a measured 8.9 (Afanas'ev and Stesmans, 2000)."], "quench_ps": 13.8, "partly_crystallised": false, "density_g_cm3": 3.742, "optical_permittivity_zz": 2.992, "gap_ev": {"r2scan": 3.466, "hse06": 4.411, "dielectric_dependent_pbe0": 5.921, "dielectric_dependent_pbe0_with_vibrations": 5.775}, "cations": {"Hf": {"anions_around": 5.833, "median_bond_angstrom": 2.061}, "Mg": {"anions_around": 4.463, "median_bond_angstrom": 2.013}}, "largest_force_left_ev_angstrom": 0.042, "structure_from_learned_potential": {"lattice_angstrom": [[11.507, 0.0, 0.0], [0.0, 11.507, 0.0], [0.0, 0.0, 11.507]], "sites_fractional": [["Mg", 0.3264, 0.7405, 0.6815], ["O", 0.6867, 0.4278, 0.2973], ["O", 0.8547, 0.4315, 0.4796], ["O", 0.3614, 0.5905, 0.9991], ["O", 0.0652, 0.2343, 0.861], ["Mg", 0.8342, 0.213, 0.1024], ["Mg", 0.5822, 0.4047, 0.7227], ["Mg", 0.1284, 0.4356, 0.55], ["O", 0.2806, 0.8479, 0.0021], ["Mg", 0.4289, 0.0339, 0.6431], ["Mg", 0.6249, 0.2981, 0.0102], ["O", 0.5837, 0.9722, 0.2349], ["O", 0.6098, 0.5879, 0.5361], ["Mg", 0.5666, 0.6385, 0.7202], ["O", 0.9048, 0.9512, 0.3231], ["Hf", 0.072, 0.3993, 0.8067], ["Mg", 0.1839, 0.1486, 0.759], ["O", 0.5152, 0.3741, 0.4955], ["Mg", 0.174, 0.0936, 0.215], ["Hf", 0.6211, 0.8697, 0.1002], ["Mg", 0.5873, 0.8666, 0.8087], ["Mg", 0.6801, 0.1793, 0.7157], ["O", 0.1136, 0.0006, 0.8617], ["Mg", 0.4042, 0.4157, 0.9999], ["Mg", 0.5268, 0.1139, 0.1566], ["O", 0.1597, 0.0448, 0.3806], ["O", 0.9004, 0.6352, 0.6325], ["Mg", 0.0965, 0.1154, 0.9872], ["Mg", 0.2178, 0.3854, 0.3197], ["O", 0.7023, 0.138, 0.4154], ["Hf", 0.4791, 0.1217, 0.8871], ["O", 0.3346, 0.9012, 0.6168], ["Mg", 0.6778, 0.2525, 0.2882], ["O", 0.9129, 0.7566, 0.8645], ["O", 0.958, 0.1513, 0.5019], ["O", 0.3377, 0.0764, 0.7998], ["O", 0.6486, 0.5258, 0.8243], ["Mg", 0.9563, 0.0562, 0.6458], ["Mg", 0.9397, 0.9694, 0.1473], ["Mg", 0.7824, 0.4554, 0.91], ["Mg", 0.3351, 0.5958, 0.1747], ["O", 0.6695, 0.7782, 0.6895], ["Mg", 0.3361, 0.0484, 0.3609], ["Mg", 0.3136, 0.4016, 0.7064], ["Mg", 0.26, 0.9176, 0.8483], ["O", 0.5698, 0.0381, 0.7467], ["O", 0.2795, 0.2279, 0.3683], ["O", 0.8444, 0.1495, 0.7247], ["O", 0.2836, 0.3841, 0.8726], ["O", 0.793, 0.2979, 0.9586], ["O", 0.5687, 0.2607, 0.8236], ["O", 0.0784, 0.436, 0.2173], ["Mg", 0.8351, 0.7636, 0.7141], ["Mg", 0.6723, 0.7453, 0.5218], ["O", 0.345, 0.6854, 0.5221], ["O", 0.874, 0.2481, 0.2643], ["O", 0.7231, 0.3482, 0.6447], ["O", 0.1064, 0.8075, 0.4689], ["Mg", 0.5289, 0.7325, 0.292], ["O", 0.4668, 0.7775, 0.1344], ["Mg", 0.0263, 0.8659, 0.8068], ["O", 0.1651, 0.7832, 0.7352], ["Mg", 0.2037, 0.6541, 0.4176], ["Mg", 0.1655, 0.9021, 0.5966], ["Mg", 0.8605, 0.1072, 0.3718], ["O", 0.4524, 0.2312, 0.0233], ["Mg", 0.7952, 0.8213, 0.2838], ["Mg", 0.7514, 0.5607, 0.202], ["O", 0.9957, 0.3695, 0.6533], ["Hf", 0.1393, 0.1806, 0.4901], ["O", 0.7973, 0.8848, 0.1124], ["O", 0.0786, 0.3319, 0.4196], ["O", 0.8995, 0.5637, 0.2865], ["O", 0.1033, 0.5011, 0.9611], ["O", 0.7938, 0.5789, 0.0293], ["O", 0.4986, 0.2595, 0.2643], ["O", 0.4418, 0.5073, 0.6805], ["Mg", 0.6799, 0.432, 0.4783], ["O", 0.1922, 0.6849, 0.2364], ["Mg", 0.5245, 0.4303, 0.2326], ["Mg", 0.0417, 0.6032, 0.2013], ["Mg", 0.3459, 0.2417, 0.1673], ["Mg", 0.4142, 0.7466, 0.9703], ["O", 0.5652, 0.4535, 0.0619], ["O", 0.9351, 0.1, 0.033], ["O", 0.4532, 0.0789, 0.4799], ["Hf", 0.439, 0.5329, 0.4913], ["Mg", 0.8697, 0.2731, 0.5854], ["O", 0.5359, 0.9919, 0.9906], ["Mg", 0.9687, 0.6057, 0.9443], ["O", 0.6778, 0.7192, 0.2106], ["O", 0.128, 0.0637, 0.6254], ["Mg", 0.2466, 0.5537, 0.8831], ["O", 0.2192, 0.2793, 0.6301], ["O", 0.1759, 0.215, 0.1022], ["O", 0.316, 0.4146, 0.1625], ["Mg", 0.0709, 0.6586, 0.6382], ["Mg", 0.8955, 0.1854, 0.8807], ["O", 0.9454, 0.8901, 0.6492], ["Mg", 0.6235, 0.5961, 0.9808], ["O", 0.6361, 0.768, 0.9523], ["O", 0.8181, 0.7565, 0.4375], ["Mg", 0.1584, 0.3827, 0.0759], ["O", 0.1747, 0.5234, 0.7162], ["Mg", 0.3998, 0.8389, 0.4737], ["Mg", 0.943, 0.862, 0.4749], ["Mg", 0.8302, 0.7525, 0.013], ["Mg", 0.3546, 0.9048, 0.1577], ["Mg", 0.5947, 0.0068, 0.4028], ["Mg", 0.4446, 0.244, 0.4245], ["O", 0.9978, 0.7118, 0.078], ["Mg", 0.8565, 0.4788, 0.667], ["O", 0.9217, 0.4846, 0.8293], ["O", 0.4556, 0.5767, 0.3091], ["Mg", 0.1536, 0.8794, 0.3245], ["Hf", 0.9416, 0.3941, 0.3288], ["O", 0.3512, 0.0709, 0.1902], ["O", 0.2768, 0.4747, 0.4519], ["O", 0.1099, 0.9433, 0.1654], ["Mg", 0.1431, 0.7946, 0.0891], ["O", 0.5626, 0.8345, 0.4317], ["O", 0.6749, 0.1882, 0.1299], ["O", 0.3268, 0.8781, 0.3285], ["O", 0.0689, 0.5779, 0.4831], ["O", 0.4442, 0.7587, 0.801], ["Mg", 0.9023, 0.6087, 0.4603]]}, "structure_after_r2scan": {"lattice_angstrom": [[11.742, -0.058, -0.12], [-0.058, 11.453, 0.103], [-0.12, 0.103, 11.351]], "sites_fractional": [["Mg", 0.3273, 0.7453, 0.6829], ["O", 0.6783, 0.4321, 0.2982], ["O", 0.854, 0.4296, 0.4761], ["O", 0.3544, 0.5939, 0.9992], ["O", 0.0624, 0.2376, 0.8661], ["Mg", 0.8268, 0.2133, 0.1024], ["Mg", 0.5825, 0.4029, 0.715], ["Mg", 0.1284, 0.4317, 0.5502], ["O", 0.2811, 0.8473, 0.0042], ["Mg", 0.4293, 0.0328, 0.6436], ["Mg", 0.6202, 0.3029, 0.0044], ["O", 0.5942, 0.9731, 0.238], ["O", 0.6073, 0.5855, 0.5361], ["Mg", 0.5667, 0.6371, 0.7166], ["O", 0.9042, 0.955, 0.3241], ["Hf", 0.0708, 0.4032, 0.8071], ["Mg", 0.1822, 0.1523, 0.7677], ["O", 0.5149, 0.37, 0.5043], ["Mg", 0.1795, 0.0921, 0.2245], ["Hf", 0.6236, 0.8722, 0.0999], ["Mg", 0.5929, 0.8629, 0.8014], ["Mg", 0.6803, 0.1789, 0.7159], ["O", 0.1089, 0.0005, 0.8717], ["Mg", 0.3998, 0.4198, 0.9983], ["Mg", 0.5268, 0.1136, 0.1576], ["O", 0.1664, 0.0325, 0.3957], ["O", 0.9086, 0.6352, 0.6273], ["Mg", 0.0897, 0.1153, 0.9959], ["Mg", 0.2171, 0.3797, 0.3179], ["O", 0.7066, 0.1405, 0.4207], ["Hf", 0.4777, 0.1211, 0.8866], ["O", 0.3359, 0.9025, 0.6075], ["Mg", 0.6754, 0.2564, 0.2893], ["O", 0.9128, 0.7578, 0.8621], ["O", 0.9608, 0.1505, 0.5034], ["O", 0.336, 0.0751, 0.7999], ["O", 0.6482, 0.5244, 0.8209], ["Mg", 0.9562, 0.0562, 0.6502], ["Mg", 0.9403, 0.9693, 0.1495], ["Mg", 0.7826, 0.4573, 0.9054], ["Mg", 0.3311, 0.5957, 0.175], ["O", 0.6746, 0.7745, 0.6863], ["Mg", 0.3388, 0.0424, 0.3679], ["Mg", 0.3103, 0.4037, 0.7107], ["Mg", 0.2518, 0.9225, 0.8525], ["O", 0.5678, 0.0353, 0.7491], ["O", 0.2777, 0.2213, 0.3692], ["O", 0.8422, 0.146, 0.7251], ["O", 0.273, 0.388, 0.8769], ["O", 0.788, 0.2983, 0.9545], ["O", 0.5678, 0.2589, 0.8199], ["O", 0.0803, 0.4365, 0.2152], ["Mg", 0.8385, 0.7609, 0.7084], ["Mg", 0.6749, 0.7416, 0.5183], ["O", 0.3464, 0.6803, 0.5259], ["O", 0.8708, 0.2549, 0.2647], ["O", 0.7257, 0.348, 0.6447], ["O", 0.1047, 0.7978, 0.4754], ["Mg", 0.5326, 0.7289, 0.291], ["O", 0.4715, 0.7802, 0.1324], ["Mg", 0.028, 0.8646, 0.8045], ["O", 0.1705, 0.7896, 0.7385], ["Mg", 0.2079, 0.6422, 0.4161], ["Mg", 0.1708, 0.9081, 0.5889], ["Mg", 0.8599, 0.1104, 0.3725], ["O", 0.4481, 0.2335, 0.0185], ["Mg", 0.7915, 0.8284, 0.284], ["Mg", 0.7508, 0.5617, 0.2022], ["O", 0.9954, 0.367, 0.653], ["Hf", 0.1399, 0.1764, 0.495], ["O", 0.7981, 0.8865, 0.112], ["O", 0.0821, 0.3264, 0.4191], ["O", 0.9007, 0.5623, 0.2804], ["O", 0.1009, 0.5077, 0.9616], ["O", 0.793, 0.5799, 0.0274], ["O", 0.4973, 0.2601, 0.2649], ["O", 0.4405, 0.5039, 0.6827], ["Mg", 0.6789, 0.4309, 0.4779], ["O", 0.1925, 0.6857, 0.2367], ["Mg", 0.5216, 0.4322, 0.2295], ["Mg", 0.0427, 0.6043, 0.2], ["Mg", 0.3467, 0.24, 0.1648], ["Mg", 0.4129, 0.7484, 0.969], ["O", 0.5598, 0.4575, 0.0572], ["O", 0.9307, 0.104, 0.037], ["O", 0.4599, 0.0796, 0.4807], ["Hf", 0.4384, 0.5287, 0.4931], ["Mg", 0.8675, 0.2698, 0.5844], ["O", 0.5314, 0.9964, 0.9989], ["Mg", 0.9661, 0.6087, 0.9438], ["O", 0.6783, 0.7196, 0.2125], ["O", 0.126, 0.0624, 0.6355], ["Mg", 0.2395, 0.5606, 0.8831], ["O", 0.2178, 0.2791, 0.6335], ["O", 0.176, 0.2142, 0.1076], ["O", 0.3153, 0.4138, 0.1622], ["Mg", 0.0746, 0.6645, 0.6226], ["Mg", 0.8942, 0.1907, 0.8811], ["O", 0.945, 0.8903, 0.6473], ["Mg", 0.6272, 0.5982, 0.9757], ["O", 0.643, 0.7732, 0.9507], ["O", 0.8188, 0.7562, 0.4366], ["Mg", 0.1594, 0.383, 0.074], ["O", 0.1729, 0.5267, 0.7114], ["Mg", 0.4051, 0.8312, 0.4726], ["Mg", 0.9447, 0.8623, 0.4742], ["Mg", 0.829, 0.756, 0.0098], ["Mg", 0.3597, 0.9041, 0.158], ["Mg", 0.5978, 0.0087, 0.407], ["Mg", 0.4426, 0.244, 0.4247], ["O", 0.9981, 0.7171, 0.0777], ["Mg", 0.8617, 0.4775, 0.6619], ["O", 0.9216, 0.4838, 0.8289], ["O", 0.453, 0.5759, 0.3091], ["Mg", 0.159, 0.8693, 0.3268], ["Hf", 0.9479, 0.3954, 0.3295], ["O", 0.3534, 0.0691, 0.1945], ["O", 0.2776, 0.4715, 0.4503], ["O", 0.1087, 0.9456, 0.1692], ["Mg", 0.1421, 0.7999, 0.0881], ["O", 0.5634, 0.8324, 0.4324], ["O", 0.6698, 0.1941, 0.1295], ["O", 0.3277, 0.873, 0.3285], ["O", 0.0674, 0.569, 0.4697], ["O", 0.4511, 0.7556, 0.7985], ["Mg", 0.9033, 0.608, 0.4536]]}, "run_times": ["r²SCAN and HSE06 on the channel's crystal in our DFT code (8 atoms): 44 s on 16 vCPUs (Intel Xeon).", "melt, quench and vibrations of the glass with PET-MAD, 6 runs (126 atoms): 3,063 to 3,180 s each on 4 vCPUs (AMD EPYC).", "r²SCAN relaxation of the glass in our DFT code, 6 runs (126 atoms): 109 to 370 s each on 16 vCPUs (AMD EPYC, Intel Xeon).", "levels of the glass in our DFT code, once with HSE06 and twice with dielectric-dependent PBE0, 6 runs (126 atoms): 371 to 721 s each on 16 vCPUs (AMD EPYC).", "melt and quench of the insulator on the channel with PET-MAD, 10 runs (257 atoms): 1,273 to 5,210 s each on 16 vCPUs (AMD EPYC).", "r²SCAN relaxation of the stack in our DFT code, 10 runs (257 atoms): 260 to 1,007 s each on 16 vCPUs (AMD EPYC, Intel Xeon)."]}